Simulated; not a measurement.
{"formula": "Ti2CuZn8", "space_group": "C2/m", "property": "Bader charges", "method": {"name": "r²SCAN, with Bader's analysis of the density", "program": "our DFT code", "known_error": "In our tests on over 100 crystals, our DFT code's and VASP's mean charges of an element differed by 0.01 e in the median, and by about 0.3 e at most, in perchlorates, where our DFT code's match a calculation with all the electrons."}, "notes": ["Sites are numbered by element in the order of the structure's list, and are given only where an element's atoms differ by 0.05 e or more.", "A Bader charge is not an oxidation state: in a salt it's usually smaller, and in an alloy it also counts how the atoms share the space.", "Our own script averages the atoms' charges, and gives any maximum of the density on a bond between two like atoms of a non-metal or metalloid to those atoms.", "Electrons between the atoms, as in an electride, count as an atom's unless the density has a maximum there.", "The remaining notes are on the crystal's structure and ground state.", "r²SCAN can give a metal moments that are too large, or that the real one lacks, and can choose the wrong order."], "structure": {"cell": {"a": 14.224, "b": 4.015, "c": 5.604, "beta": 100.99}, "sites": [["Ti", "4i", 0.2762, 0, 0.3538], ["Cu", "2a", 0, 0, 0], ["Zn", "4i", 0.0902, 0, 0.4328], ["Zn", "4i", 0.1625, 0, 0.8859], ["Zn", "4i", 0.3556, 0, 0.8426], ["Zn", "4i", 0.4673, 0, 0.268]], "relaxed_in": "r²SCAN", "starting_structure": "a calculated one from the Alexandria database"}, "values": {"mean_charges_e": {"Ti": 1.06, "Cu": -0.23, "Zn": -0.24}, "charges_of_unlike_sites_e": {"Zn1": -0.23, "Zn2": -0.32, "Zn3": -0.31, "Zn4": -0.09}, "mean_basin_volumes_Å3": {"Ti": 12.0, "Cu": 13.4, "Zn": 15.0}}, "ground_state": {"method": "r²SCAN", "program": "our DFT code", "energy_above_hull_meV_per_atom": 82, "magnetic_order": "antiferromagnetic"}, "run_times": {"this_property": ["Our DFT code, r²SCAN single point with Bader charges, 2 runs (22 atoms, 324 k-points, spin-polarised): 70 to 71 s each on 16 vCPUs (AMD EPYC)."]}}